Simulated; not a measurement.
{"material": "amorphous SiO₂/largely crystalline HfO₂ with an oxide layer of 75% Ge and 25% In", "family": "dipole layers between amorphous silica and largely crystalline hafnia", "design": {"dopant": "In", "codopant": "Ge", "share": 75}, "added_cations_1e14_per_cm2": {"Ge": 5.44, "In": 1.81}, "method": "Learned potentials made this structure. NEP89 quenched the two films, and PET-MAD relaxed them, and then, with every mass set to 25 u, melted the middle of the stack at 5000 K, held it at 3200 K for 4.5 ps, cooled it to 1400 K in 9 ps and then to 100 K, and relaxed it. r²SCAN at 500 eV (PAW, Γ point, dipole correction) then relaxed it for up to 12 steps, towards 0.12 eV/Å. Atoms tagged 0 stayed where the potentials put them, and those tagged 2 moved as one body. The undoped stacks' and crystalline oxides' values were calculated beforehand in the DFT code, with the same PAW files. A threshold shift is the vacuum step of a blank, which is the same stack with a layer of HfO₂, less this stack's.", "check_against_measurements": "This method missed its check: for six elements, differences between mean shifts were 0.32 V off, where 0.25 was allowed and predicting no change gives 0.44. That supports a large change's direction, and not its size. The other quantities are unchecked. No measured shift was compared for Ge. No measured shift was compared for In.", "limits": "There is no silicon channel, gate metal or fixed charge, and the layer was put at the interface by hand. The potentials have no explicit long-range electrostatics. PET-MAD's energies favour large dipoles more than r²SCAN's do, so it probably exaggerates differences between layers. The slab's free faces can set its gap. The melt's height is fixed by an assumed volume for each oxide, which the added thickness mostly repeats.", "note": "This is one small glass. Its step scatters from glass to glass by 0.6 to 1.2 V, depending on the layer, so only the mean of many is a prediction. A state's shares are as the DFT code divides it among the atoms, and another division would give other shares.", "zero_of_the_shifts": "The blank only adds HfO₂ to HfO₂, which should shift nothing, yet its vacuum step lies 0.26 ± 0.05 V from that of the stack with no layer, for an unknown cause. So the zero of these shifts is unsure by about that much, and those from the blank were mostly more negative than the measured ones. This layer's mean shift is negative from the blank and positive from the stack with no layer, so the calculation doesn't show which way it moves a threshold.", "threshold_shift_of_all_cells_V": {"mean": -0.107, "standard_error": 0.071, "cells": 124, "mean_from_the_stack_with_no_layer": 0.168}, "r2SCAN": {"vacuum_step_hafnia_less_silica_eV": -2.457, "slab_gap_eV": 3.331, "highest_filled_state_shares": {"O": 0.96, "Si": 0.03, "Hf": 0.0, "Ge": 0.0, "In": 0.01}, "lowest_empty_state_shares": {"O": 0.58, "Si": 0.03, "Hf": 0.09, "Ge": 0.15, "In": 0.14}, "threshold_shift_V": 0.666, "largest_force_left_eV_per_angstrom": 0.115, "dopants": {"Ge": {"effective_coordination_number": 4.25, "oxygen_bond_angstrom": 1.783, "share_of_its_oxygens_on_Si": 0.17, "share_of_its_oxygens_on_Hf": 0.74}, "In": {"effective_coordination_number": 4.57, "oxygen_bond_angstrom": 2.138, "share_of_its_oxygens_on_Si": 0.67, "share_of_its_oxygens_on_Hf": 0.33}}, "Si_O_Si_bridges": 43, "oxygens_on_one_Si": 11, "O_O_bonds": 0}, "structure_from_the_learned_potentials": {"cell_angstrom": [10.5, 10.5, 29.0], "elements": "O O Si O Si O Si O O O O Si O Si O O Si O O O O O O Si O O O O Si O O O Si Si Si O O Si O O Si O Si O O Si Si O O Si O Si Si O Si Si O O O O O O O O O O O Si O O Si Si Hf O O Hf O Hf Hf O O O O O O Hf O Hf O O O O O Hf Hf O Hf Hf O O Hf Hf O O Hf Hf Hf O O Hf O Hf O O O O O O Hf Hf O O O Hf O Hf O O O O O O O O O O O O Hf O O O Hf Hf O O O Ge O O O O Ge In O O O O O Ge O In Ge Ge Ge O O", "tags": "11100011000100101010111111001111011110100100110001010000101110011011010122222211221222221121222212211121121121211122221212121121112111112112112111111111111111111111111", "positions_angstrom": [[6.709, 2.686, 10.083], [3.418, 6.438, 9.423], [0.618, 6.633, 11.161], [10.055, 2.446, 8.955], [4.059, 4.326, 6.005], [10.076, 6.903, 7.796], [3.384, 7.03, 12.544], [6.5, 0.239, 10.919], [9.13, 8.247, 5.918], [6.52, 6.773, 7.759], [8.006, 0.011, 5.85], [3.929, 7.939, 9.888], [5.602, 4.932, 5.939], [1.937, 6.441, 5.697], [1.049, 7.39, 9.78], [5.473, 0.71, 6.587], [6.191, 5.624, 11.862], [7.048, 4.171, 7.991], [0.326, 2.703, 11.29], [9.766, 10.467, 7.703], [9.014, 0.427, 10.201], [5.52, 7.992, 9.776], [3.393, 9.31, 9.158], [3.128, 0.427, 9.285], [3.571, 3.949, 10.213], [9.793, 7.333, 11.728], [3.003, 5.303, 5.159], [2.064, 6.485, 7.322], [8.006, 0.177, 11.415], [5.261, 2.18, 12.159], [1.284, 4.419, 9.077], [4.548, 5.845, 12.269], [3.913, 1.186, 6.431], [8.276, 7.791, 11.442], [7.306, 4.108, 9.589], [7.085, 6.95, 12.14], [0.299, 5.03, 11.241], [9.46, 9.825, 6.213], [6.399, 5.28, 10.283], [7.665, 1.368, 8.044], [1.809, 9.397, 5.954], [8.065, 7.872, 9.82], [6.841, 5.403, 6.936], [6.835, 9.361, 7.963], [8.242, 9.268, 12.13], [10.467, 3.743, 9.951], [6.793, 7.977, 8.818], [0.389, 10.054, 5.429], [3.007, 0.001, 5.722], [5.683, 1.621, 10.72], [3.948, 2.685, 5.712], [2.932, 4.827, 9.017], [1.074, 7.456, 8.157], [0.328, 6.162, 5.392], [9.141, 1.09, 8.719], [9.542, 6.713, 6.27], [2.419, 1.815, 12.528], [3.537, 4.511, 7.485], [4.37, 1.145, 9.989], [0.499, 0.617, 17.554], [8.876, 4.335, 9.943], [3.166, 1.264, 7.877], [1.465, 8.93, 7.517], [6.893, 6.54, 15.142], [1.844, 6.622, 12.223], [2.218, 7.992, 5.192], [0.27, 0.322, 12.477], [8.043, 5.288, 15.159], [8.254, 5.712, 6.156], [1.771, 0.668, 10.174], [6.946, 0.243, 7.093], [1.241, 1.346, 11.568], [9.943, 8.845, 23.404], [2.94, 2.347, 21.835], [8.189, 4.751, 23.831], [8.192, 0.937, 22.316], [9.938, 2.35, 21.832], [4.691, 0.937, 22.319], [3.108, 7.847, 19.743], [2.525, 4.276, 18.826], [2.94, 7.595, 21.819], [1.192, 9.989, 23.836], [2.097, 9.584, 15.55], [8.195, 9.994, 23.837], [9.942, 5.068, 22.016], [6.442, 8.846, 23.408], [6.44, 10.322, 22.026], [1.193, 6.183, 22.299], [5.982, 0.87, 18.027], [3.066, 9.517, 18.406], [4.688, 9.993, 23.841], [1.018, 9.203, 19.658], [9.947, 7.596, 21.816], [2.942, 3.601, 23.417], [6.441, 3.604, 23.412], [8.189, 2.308, 23.788], [4.698, 5.122, 18.36], [9.94, 3.602, 23.414], [9.943, 10.322, 22.02], [4.751, 6.483, 20.176], [6.371, 2.744, 13.865], [8.497, 5.092, 18.499], [4.693, 2.306, 23.792], [3.672, 8.196, 11.476], [6.598, 7.805, 19.722], [1.192, 0.936, 22.314], [9.65, 2.277, 19.45], [1.331, 6.607, 20.071], [1.191, 7.547, 23.774], [9.882, 7.994, 19.787], [1.192, 4.745, 23.832], [1.277, 5.769, 18.095], [3.424, 7.487, 14.063], [5.019, 9.066, 19.636], [6.442, 5.069, 22.011], [8.194, 7.553, 23.77], [6.437, 2.348, 21.832], [2.943, 5.066, 22.018], [3.073, 2.705, 19.81], [8.192, 6.186, 22.297], [3.114, 1.331, 18.336], [4.693, 4.75, 23.833], [8.159, 6.412, 20.135], [2.941, 8.844, 23.407], [8.148, 1.333, 12.652], [7.617, 0.477, 16.608], [1.187, 2.302, 23.789], [8.456, 1.863, 17.866], [3.928, 4.594, 16.572], [10.342, 4.116, 18.589], [6.443, 7.598, 21.818], [4.487, 3.23, 14.258], [1.166, 1.404, 20.047], [9.988, 6.767, 18.285], [8.19, 8.939, 19.472], [8.265, 3.624, 19.989], [4.695, 7.552, 23.77], [8.136, 1.143, 20.258], [6.615, 2.477, 19.54], [2.941, 10.32, 22.023], [9.169, 5.363, 13.999], [4.702, 1.166, 20.232], [4.692, 6.184, 22.297], [1.097, 0.777, 15.655], [6.75, 1.171, 15.093], [1.667, 6.807, 16.315], [6.22, 6.762, 17.951], [2.835, 7.946, 15.645], [7.274, 3.871, 15.17], [8.739, 5.374, 16.6], [2.28, 2.312, 15.857], [6.688, 4.368, 12.685], [6.188, 7.613, 16.326], [0.206, 4.251, 13.294], [4.499, 8.138, 16.32], [7.12, 9.052, 16.644], [4.823, 3.633, 19.803], [9.518, 0.2, 15.189], [6.583, 4.179, 18.243], [3.163, 3.7, 15.279], [2.237, 4.423, 13.911], [3.551, 3.502, 12.216], [9.596, 1.019, 13.61], [4.56, 0.106, 18.771], [1.652, 0.135, 18.768], [3.189, 6.649, 18.252], [10.481, 2.364, 14.308]]}, "structure_after_r2SCAN": {"cell_angstrom": [10.5, 10.5, 29.0], "elements": "O O Si O Si O Si O O O O Si O Si O O Si O O O O O O Si O O O O Si O O O Si Si Si O O Si O O Si O Si O O Si Si O O Si O Si Si O Si Si O O O O O O O O O O O Si O O Si Si Hf O O Hf O Hf Hf O O O O O O Hf O Hf O O O O O Hf Hf O Hf Hf O O Hf Hf O O Hf Hf Hf O O Hf O Hf O O O O O O Hf Hf O O O Hf O Hf O O O O O O O O O O O O Hf O O O Hf Hf O O O Ge O O O O Ge In O O O O O Ge O In Ge Ge Ge O O", "tags": "11100011000100101010111111001111011110100100110001010000101110011011010122222211221222221121222212211121121121211122221212121121112111112112112111111111111111111111111", "positions_angstrom": [[6.908, 2.712, 10.13], [3.451, 6.446, 9.392], [0.698, 6.651, 11.157], [10.055, 2.446, 8.955], [4.059, 4.326, 6.005], [10.076, 6.903, 7.796], [3.454, 7.119, 12.492], [6.646, 0.27, 11.022], [9.13, 8.247, 5.918], [6.52, 6.773, 7.759], [8.006, 0.011, 5.85], [3.955, 7.95, 9.824], [5.602, 4.932, 5.939], [1.937, 6.441, 5.697], [1.111, 7.409, 9.778], [5.473, 0.71, 6.587], [6.274, 5.723, 11.822], [7.048, 4.171, 7.991], [0.452, 2.71, 11.24], [9.766, 10.467, 7.703], [9.11, 0.41, 10.195], [5.552, 7.966, 9.812], [3.504, 9.336, 9.069], [3.293, 0.448, 9.272], [3.624, 3.969, 10.201], [9.845, 7.312, 11.678], [3.003, 5.303, 5.159], [2.064, 6.485, 7.322], [8.169, 0.208, 11.46], [5.425, 2.222, 12.154], [1.338, 4.402, 9.022], [4.624, 5.936, 12.196], [3.913, 1.186, 6.431], [8.358, 7.845, 11.414], [7.417, 4.148, 9.572], [7.144, 7.05, 12.122], [0.467, 5.038, 11.202], [9.46, 9.825, 6.213], [6.51, 5.318, 10.268], [7.665, 1.368, 8.044], [1.809, 9.397, 5.954], [8.09, 7.927, 9.806], [6.841, 5.403, 6.936], [6.835, 9.361, 7.963], [8.413, 9.297, 12.161], [10.549, 3.744, 9.911], [6.793, 7.977, 8.818], [0.389, 10.054, 5.429], [3.007, 0.001, 5.722], [5.853, 1.642, 10.72], [3.948, 2.685, 5.712], [2.969, 4.833, 9.003], [1.074, 7.456, 8.157], [0.328, 6.162, 5.392], [9.141, 1.09, 8.719], [9.542, 6.713, 6.27], [2.57, 2.01, 12.567], [3.537, 4.511, 7.485], [4.602, 1.153, 9.885], [1.031, 0.852, 17.538], [8.987, 4.412, 9.906], [3.166, 1.264, 7.877], [1.465, 8.93, 7.517], [7.264, 6.635, 15.023], [1.896, 6.68, 12.277], [2.218, 7.992, 5.192], [0.538, 0.389, 12.499], [8.408, 5.386, 15.043], [8.254, 5.712, 6.156], [2.012, 0.705, 10.244], [6.946, 0.243, 7.093], [1.455, 1.444, 11.571], [10.659, 9.021, 23.279], [3.656, 2.524, 21.71], [8.904, 4.928, 23.706], [8.908, 1.114, 22.191], [10.654, 2.526, 21.708], [5.406, 1.114, 22.194], [3.771, 8.022, 19.621], [3.192, 4.488, 18.91], [3.656, 7.772, 21.694], [1.907, 10.166, 23.711], [2.56, 9.835, 15.539], [8.91, 10.17, 23.712], [10.658, 5.245, 21.891], [7.158, 9.023, 23.283], [7.156, 10.499, 21.902], [1.909, 6.36, 22.174], [6.606, 1.029, 17.928], [3.725, 9.684, 18.298], [5.404, 10.17, 23.717], [1.665, 9.349, 19.482], [10.662, 7.772, 21.691], [3.658, 3.777, 23.292], [7.157, 3.781, 23.287], [8.905, 2.484, 23.663], [5.337, 5.286, 18.294], [10.656, 3.778, 23.29], [10.659, 10.499, 21.896], [5.438, 6.626, 20.062], [6.661, 2.824, 13.831], [9.205, 5.227, 18.344], [5.409, 2.482, 23.667], [3.632, 8.262, 11.384], [7.271, 7.952, 19.575], [1.907, 1.113, 22.19], [10.339, 2.361, 19.208], [1.999, 6.781, 19.958], [1.907, 7.724, 23.65], [10.556, 8.111, 19.642], [1.908, 4.922, 23.708], [1.973, 5.889, 17.996], [3.655, 7.684, 13.954], [5.691, 9.217, 19.514], [7.157, 5.246, 21.886], [8.91, 7.73, 23.645], [7.152, 2.525, 21.707], [3.659, 5.242, 21.894], [3.757, 2.84, 19.7], [8.908, 6.363, 22.172], [3.772, 1.499, 18.187], [5.409, 4.926, 23.708], [8.833, 6.563, 20.004], [3.657, 9.021, 23.282], [8.403, 1.396, 12.652], [8.14, 0.598, 16.49], [1.903, 2.479, 23.664], [9.003, 2.046, 17.723], [4.288, 4.785, 16.565], [11.036, 4.215, 18.33], [7.159, 7.775, 21.693], [4.802, 3.21, 14.338], [1.87, 1.536, 19.945], [10.656, 6.84, 18.17], [8.872, 9.061, 19.282], [9.0, 3.753, 19.804], [5.411, 7.729, 23.645], [8.86, 1.288, 20.12], [7.331, 2.641, 19.371], [3.657, 10.497, 21.898], [9.489, 5.419, 13.851], [5.362, 1.301, 20.121], [5.408, 6.361, 22.173], [1.478, 0.986, 15.566], [7.159, 1.264, 15.044], [2.212, 7.055, 16.308], [6.74, 6.955, 17.819], [3.313, 8.2, 15.575], [7.636, 3.963, 15.082], [9.175, 5.558, 16.446], [2.544, 2.566, 15.894], [6.739, 4.485, 12.686], [6.67, 7.778, 16.19], [0.587, 4.346, 13.246], [5.018, 8.382, 16.102], [7.65, 9.173, 16.52], [5.513, 3.745, 19.66], [9.912, 0.327, 15.18], [7.24, 4.382, 18.147], [3.526, 3.873, 15.29], [2.607, 4.583, 13.919], [3.82, 3.617, 12.211], [9.881, 1.139, 13.587], [5.201, 0.263, 18.661], [2.307, 0.307, 18.624], [3.866, 6.836, 18.143], [10.76, 2.497, 14.275]]}, "run_times": ["melt and quench of 2 cells with the learned potential PET-MAD, 64 runs (167 atoms): 2,345 to 8,513 s each on 4 vCPUs (AMD EPYC, Intel Xeon).", "r²SCAN relaxation, 126 runs (167 atoms): 116 to 744 s each on 16 vCPUs (AMD EPYC, Intel Xeon).", "HSE06 single point, 4 runs (167 atoms): 436 to 985 s each on 16 vCPUs (AMD EPYC, Intel Xeon).", "r²SCAN relaxation (167 atoms): 988 s on 16 vCPUs (Intel Xeon)."]}